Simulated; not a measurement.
{"formula": "LaPdAu11", "space_group": "C2/m", "property": "Mössbauer parameters", "of": {"nucleus": "197Au"}, "method": {"name": "r²SCAN", "program": "dft", "known_error": "Those of linear gold(I) were 11 to 38% too small, and those of square-planar gold(III) up to 1.9 mm/s off, most of all where the measured one is near zero."}, "notes": ["Spin–orbit coupling is left out, which can move the gradients at and beside Au. In our tests it moved some heavy elements' by next to nothing, and Bi's in Bi₂Se₃ by over half.", "Where the asymmetry is near 1, the signs and Vzz's axis say little."], "values": {"sites": {"Au1": {"isomer_shift_mm_per_s": null, "quadrupole_splitting_mm_per_s": -2.38, "Vzz_1e21_V_per_m2": -20.4, "asymmetry": 0.79, "Vzz_axis": "at 41° to its shortest bond (to Au)"}, "Au2": {"isomer_shift_mm_per_s": null, "quadrupole_splitting_mm_per_s": -1.75, "Vzz_1e21_V_per_m2": -15.0, "asymmetry": 0.8, "Vzz_axis": "at 39° to its shortest bond (to Au)"}, "Au3": {"isomer_shift_mm_per_s": null, "quadrupole_splitting_mm_per_s": -2.44, "Vzz_1e21_V_per_m2": -22.9, "asymmetry": 0.19, "Vzz_axis": "at 31° to its shortest bond (to Au)"}, "Au4": {"isomer_shift_mm_per_s": null, "quadrupole_splitting_mm_per_s": 1.78, "Vzz_1e21_V_per_m2": 14.7, "asymmetry": 0.95, "Vzz_axis": "towards a neighbouring Au"}}}, "structure": {"cell": {"a": 5.605, "b": 13.551, "c": 7.065, "beta": 112.16}, "sites": [["La", "2a", 0, 0, 0], ["Pd", "2c", 0, 0, 0.5], ["Au", "2d", 0, 0.5, 0.5], ["Au", "4e", 0.25, 0.25, 0], ["Au", "8j", 0.1092, 0.3931, 0.2159], ["Au", "8j", 0.1607, 0.1704, 0.3516]], "relaxed_in": "r²SCAN", "starting_structure": "a calculated one from the Alexandria database"}, "ground_state": {"method": "r²SCAN", "program": "dft", "energy_above_hull_meV_per_atom": 13, "magnetic_order": "none"}, "notes_on_the_results": {"notes": ["The parameters are for atoms at rest. Velocities are for the γ ray of 77.3 keV. The splitting has the sign of eQVzz, for the ground level's tabulated quadrupole moment Q of +547 mb (Stone, IAEA, INDC(NDS)-0833, 2021). A site's number counts its element's sites in the structure's order.", "At Au1 the isomer shift comes out as +0.66 mm/s.", "At Au2 the isomer shift comes out as +0.13 mm/s.", "At Au3 the isomer shift comes out as +1.00 mm/s.", "At Au4 the isomer shift comes out as +0.90 mm/s.", "By Löwdin's projections in the DFT code, Au1's d orbitals hold 9.72 electrons, and dxy + dx²−y² − (dxz + dyz)/2 − dz² is +0.03, with z along the axis of Vzz; Au2's d orbitals hold 9.73 electrons, and dxy + dx²−y² − (dxz + dyz)/2 − dz² is +0.03, with z along the axis of Vzz; Au3's d orbitals hold 9.73 electrons, and dxy + dx²−y² − (dxz + dyz)/2 − dz² is +0.03, with z along the axis of Vzz. These counts move charge from anions to cations, so they compare only between sites with like neighbours, and to about 0.03 electron. A positive imbalance makes Vzz more positive, but uneven p orbitals, which aren't counted, often outweigh it.", "The isomer shift is against a source in Pt, from the density at the nucleus by a straight line that is fitted to the measured shifts of 12 sites. It misses those by nearly a fifth of their range, so the shift isn't given as a value."]}, "run_times": {"this_property": ["r²SCAN single point with electric field gradients (13 atoms, 864 k-points): 2.0 min on 16 vCPUs (Intel Xeon).", "r²SCAN single point with electric field gradients on a coarser k-mesh as a check (13 atoms, 420 k-points): 35 s on 4 vCPUs (AMD EPYC).", "r²SCAN single point (13 atoms, 420 k-points): 42 s on 16 vCPUs (Intel Xeon).", "Together these used 46 vCPU-minutes."]}}